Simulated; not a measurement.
{"formula": "Ca5Zn4In", "space_group": "P4/mmm", "property": "optical response and colour of a metal", "method": {"name": "r²SCAN", "program": "dft", "known_error": "In our tests on 21 metals, its reflectance near 633 nm missed the measured one by 4 percentage points in the median, but by 19 to 28 in copper, TiN and AuAl₂, and in an earlier test by 38 in VN."}, "notes": ["The spectrum is that of independent particles, without local fields or spin–orbit coupling. The free electrons' damping isn't calculated, but taken as 0.1 eV. The transitions between bands are smeared by 0.1 eV, and their lifetimes, which would smooth peaks and dips, are left out.", "A reflectance is a flat surface's at normal incidence, and the colour is that of its mirror reflection in daylight. They and ε are means over polarisations. The film is free-standing and has that mean ε, and the sunlight is AM1.5G. The sphere is far smaller than the wavelength, and a value for a range is a mean over photon energy. The dip is the lowest clear local minimum from 390 to 750 nm, and its place is only rough.", "The lowest plasmon is taken as the first energy at which ε₁ rises through zero with an ε₂ under 2, or under 5 if that zero is sharp. The strongest peak of energy loss can lie far higher. Over 8 eV ε₁ often grazes zero, so the plasmon can be many eV wide, and another zero could have counted. Its energy hasn't been tested against measurement."], "values": {"unscreened_plasma_energy_of_free_electrons_eV": 5.9, "least_unscreened_plasma_energy_over_polarisations_eV": 5.36, "polarisation_of_plasmon_and_onset": "across c", "lowest_plasmon_eV": 11.51, "interband_onset_eV": null, "reflectance_percent": {"450 nm": 58, "550 nm": 55, "633 nm": 49, "650 nm": 50}, "permittivity_at_633_nm": {"ε1": -2.9, "ε2": 10}, "dip_in_reflectance": {"wavelength_nm": 630, "reflectance_percent": 49}, "interband_ε2": {"0.5 eV": 37, "0.75 eV": 12, "1 eV": 7.4, "1.25 eV": 5.3, "1.5 eV": 6.1, "2 eV": 10, "3 eV": 5.8, "5 eV": 4.1}, "plasmonic_quality_−ε1/ε2_at_633_nm": 0.28, "colour_CIELAB": {"L*": 79, "a*": -3, "b*": -4, "C*": 5}, "sunlight_absorbed_by_an_opaque_piece_percent": 31, "daylight_through_a_10_nm_film_percent": 36, "width_of_hyperbolic_range_eV": 0.0, "absorption_of_a_small_sphere_in_water_um2_per_um3": {"400 to 700 nm": 30, "700 to 1350 nm": 7.8}, "mean_interband_ε2_from_800_to_2500_nm": 10}, "structure": {"cell": {"a": 3.668, "c": 18.703}, "sites": [["Ca", "1a", 0, 0, 0], ["Ca", "2g", 0, 0, 0.1947], ["Ca", "2g", 0, 0, 0.3889], ["Zn", "2h", 0.5, 0.5, 0.0962], ["Zn", "2h", 0.5, 0.5, 0.2918], ["In", "1d", 0.5, 0.5, 0.5]], "relaxed_in": "r²SCAN", "starting_structure": "a calculated one from the Alexandria database"}, "ground_state": {"method": "r²SCAN", "program": "dft", "energy_above_hull_meV_per_atom": 46, "magnetic_order": "none"}, "notes_on_the_results": {"notes": ["The free electrons' plasma energy is 5.90 eV (6.2 across c and 5.4 along c). The plasmon is given for light polarised across c, where the crystal conducts best. With the transitions between bands, the lowest plasmon lies at 11.51 eV, where that polarisation's ε₁ rises through zero and ε₂, with the free electrons' part, is 0.23.", "Up to 8 eV, the mean ε₂ of the transitions between bands has local peaks of 12 at 2.2 eV, 5.3 at 4.7 eV and 2.8 at 7.4 eV. For light polarised across c, the ε₂ of the transitions between bands is already over 1 at 0.3 eV, the lowest energy that is looked at, so no onset is given. A clear window, in which it stays under 1 just above the plasmon, is looked for only where the plasmon lies under 5 eV.", "At 633 nm, depending on the polarisation, it reflects 51% across c and 46% along c, a contrast of 5 points.", "Between 0.5 and 5 eV, a small sphere of it in water absorbs with its most prominent peak at 1.82 eV, where its cross-section for each volume is 23 μm² per μm³ and ε is −4.8 + 8.2i for the polarisation that absorbs most. By 5 eV that cross-section has risen further, to 127. The sphere's plasmon needs ε₁ near −3.5 and a small ε₂."]}, "run_times": {"this_property": ["r²SCAN single point with independent-particle optics (10 atoms, 288 k-points, 156 bands, k·p interpolation between the k-points): 1.9 min on 4 vCPUs (AMD EPYC)."]}}